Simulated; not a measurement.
{"material": "amorphous Al₅₅Na₂₇Zr₁₈ oxide", "family": "silicate glasses and oxynitrides", "design": {"base": "Al", "second": "Zr", "second_percent": 18, "third": "Na", "third_percent": 27, "fourth": null, "fourth_percent": 0, "nitrogen": 0}, "nominal_atomic_percent": {"Al": 23.71, "Na": 11.64, "O": 56.9, "Zr": 7.76}, "method": "One cell of this glass, which learned potentials quenched from the melt and DFT then relaxed. One cell's values scatter about the glass's. Springs kept the hot anions from pairing. So fast a quench leaves more disorder than a real glass has, and the composition may really crystallise or unmix. VASP then calculated the cells in r²SCAN+rVV10 at one k-point, without spin. A cell counts as relaxed if no force is over 0.15 eV/Å. A learned potential proposes how the ions follow a strain or a field, and directions in which it slides are pinned. That can leave one cell's modulus a fifth too high. The moduli are Voigt's averages, an upper bound. Neighbours are counted within 1.32 times the cation's usual distance to its three nearest anions, and their means are over the cations. The mean bond length averages each kind of bond's median. The formation energy is from the elements' crystals and molecules, whose runs had their own cutoff and k-meshes, with no correction. The electrons' responses are plain r²SCAN's. The spectrum is of independent electrons on a finer mesh, with the empty bands raised by HSE06's shift. Tauc's line is fitted where α is 30,000 to 200,000 per cm, and no gap is given where it ends well below the cells' lowest transitions. The index is at 633 nm, from ε∞ in a finite field, with that spectrum's dispersion.", "check_against_measurements": {"summary": "Against measurements on dense films and bulk glasses of oxides and oxynitrides, this method's mean error, and its root-mean-square error in a change, were: density 1% low and 5% (45 cases); Young's modulus 18% low and 21% (29 cases); index 1% high and 3% (34 cases); dielectric constant κ 3% low and 37% (76 cases); Tauc gap 13% low and 23% (31 cases, and 1 with no value). Over amorphous materials of all sorts, they were 1% high and 2% for 50 bond lengths, and 1% high and 13% for 53 coordination numbers. No formation energy or thermal conductivity was compared.", "properties": {"density": {"bar": "met", "least_change_taken_as_resolved": "12%"}, "Young's modulus": {"bar": "missed, with an error in a change of 21% (23% among films), against a bar of 11% and 64% for predicting no change", "least_change_taken_as_resolved": "26%"}, "refractive index": {"bar": "missed, with an error in a change of 4.1% among films, against a bar of 3.5% and 19% for predicting no change", "least_change_taken_as_resolved": "7%"}, "dielectric constant κ": {"bar": "missed, with an error in a change of 37% (45% among films), against a bar of 15% and 90% for predicting no change", "least_change_taken_as_resolved": "57%"}, "Tauc gap": {"bar": "missed, with an error in a change of 23%, against a bar of 9% and 39% for predicting no change", "least_change_taken_as_resolved": "26%"}, "mean bond length": {"bar": "missed, with an error in a change of 2.7% among films, against a bar of 2% and 22% for predicting no change", "least_change_taken_as_resolved": "4%"}, "mean coordination number": {"bar": "missed, with an error in a change of 13% (15% among films), against a bar of 10% and 69% for predicting no change", "least_change_taken_as_resolved": "17%"}}}, "atoms_in_the_cell": {"Al": 24, "Na": 12, "O": 58, "Zr": 8}, "density_g_per_cm3": 3.274, "youngs_modulus_gpa": 89.049, "mean_coordination": 4.795, "mean_bond_length_angstrom": 2.045, "formation_energy_ev_per_atom": -3.087, "static_dielectric_constant": 8.348, "refractive_index": 1.7, "tauc_gap_ev": 5.783, "bulk_modulus_gpa": 71.207, "shear_modulus_gpa": 34.473, "electronic_dielectric_constant": 2.832, "hse06_gap_between_levels_at_gamma_ev": 5.338, "failures": [], "structure_from_the_learned_potential": {"cubic_cell_side_angstrom": 10.953, "positions_angstrom": {"Al": [[0.715, 2.349, 7.33], [3.599, 7.199, 0.867], [9.771, 0.608, 6.132], [7.769, 9.291, 9.462], [8.342, 6.749, 6.279], [8.857, 1.1, 3.332], [2.827, 5.44, 9.404], [7.932, 3.945, 10.916], [0.87, 10.077, 7.534], [6.468, 9.324, 6.318], [10.843, 4.1, 10.152], [2.647, 4.85, 6.435], [3.317, 9.932, 1.956], [3.877, 2.173, 2.217], [1.693, 4.497, 1.276], [9.014, 2.425, 8.617], [4.678, 0.149, 4.535], [5.663, 5.445, 5.028], [0.981, 8.766, 2.092], [10.641, 9.856, 10.376], [8.31, 6.307, 9.161], [4.908, 3.083, 10.4], [8.013, 4.112, 3.263], [3.694, 9.741, 6.922]], "Na": [[6.27, 2.334, 4.985], [9.041, 3.842, 5.942], [0.234, 3.128, 3.877], [5.774, 7.617, 10.166], [6.792, 0.861, 7.506], [3.433, 7.876, 4.34], [1.426, 0.089, 4.616], [2.142, 8.61, 9.668], [9.268, 7.249, 1.108], [4.334, 6.993, 7.716], [6.238, 8.46, 2.855], [0.38, 7.189, 7.405]], "O": [[3.267, 5.468, 1.452], [4.183, 10.619, 8.396], [9.846, 7.063, 5.372], [5.936, 1.531, 10.661], [4.77, 3.333, 1.228], [3.565, 0.704, 1.246], [10.499, 1.26, 2.719], [6.298, 4.322, 3.798], [4.503, 1.698, 3.745], [4.858, 8.6, 6.352], [2.249, 3.166, 6.946], [8.959, 10.369, 10.216], [8.502, 8.471, 2.859], [7.653, 8.253, 5.605], [0.256, 3.208, 0.662], [5.253, 2.479, 7.221], [2.624, 8.103, 2.065], [8.619, 2.352, 10.384], [6.44, 10.0, 10.507], [4.182, 4.313, 9.195], [3.842, 9.296, 0.316], [8.3, 2.574, 4.005], [3.458, 6.933, 10.072], [1.442, 0.812, 7.79], [1.564, 5.303, 5.108], [1.448, 4.931, 10.377], [9.204, 5.01, 10.201], [6.436, 3.98, 10.041], [7.755, 0.559, 2.111], [10.731, 2.095, 5.875], [4.333, 9.829, 3.384], [2.246, 2.927, 2.193], [3.469, 0.225, 5.896], [7.84, 3.438, 7.824], [2.263, 5.853, 7.803], [10.809, 10.138, 6.109], [0.145, 9.223, 8.841], [8.917, 0.007, 4.7], [10.679, 3.156, 8.611], [9.222, 6.41, 7.731], [7.128, 9.576, 7.906], [6.601, 6.196, 8.606], [9.455, 4.91, 3.873], [7.565, 4.458, 1.583], [6.152, 10.847, 5.47], [9.042, 0.989, 7.662], [4.962, 6.418, 3.784], [4.46, 5.035, 6.275], [7.097, 5.502, 6.044], [8.174, 7.742, 10.113], [0.07, 8.671, 0.644], [2.197, 8.967, 7.201], [0.276, 8.191, 3.583], [0.616, 5.554, 2.168], [1.613, 10.427, 2.386], [3.677, 1.856, 9.703], [0.569, 0.369, 10.723], [5.371, 6.965, 1.208]], "Zr": [[3.543, 1.657, 7.679], [0.13, 6.109, 3.976], [6.067, 4.388, 7.951], [7.661, 0.646, 0.232], [0.963, 1.352, 1.356], [9.363, 8.884, 4.443], [4.556, 0.014, 10.38], [5.256, 5.224, 2.107]]}}, "structure_relaxed_by_dft": {"cubic_cell_side_angstrom": 10.94, "positions_angstrom": {"Al": [[0.702, 2.359, 7.305], [3.623, 7.223, 0.868], [9.743, 0.644, 6.098], [7.808, 9.29, 9.448], [8.336, 6.753, 6.24], [8.751, 1.085, 3.299], [2.835, 5.418, 9.426], [7.923, 3.944, 10.916], [0.841, 10.057, 7.469], [6.471, 9.32, 6.311], [10.825, 4.087, 10.149], [2.646, 4.857, 6.464], [3.353, 9.9, 1.981], [3.907, 2.135, 2.212], [1.721, 4.458, 1.289], [9.001, 2.409, 8.621], [4.682, 0.158, 4.553], [5.639, 5.433, 5.033], [1.002, 8.779, 2.08], [10.662, 9.844, 10.329], [8.315, 6.287, 9.13], [4.912, 3.051, 10.38], [7.984, 4.146, 3.281], [3.677, 9.714, 6.906]], "Na": [[6.299, 2.315, 4.995], [9.051, 3.929, 5.999], [10.901, 3.133, 3.731], [5.805, 7.617, 10.171], [6.777, 0.868, 7.563], [3.404, 7.843, 4.369], [1.463, 0.195, 4.623], [2.137, 8.572, 9.595], [9.253, 7.329, 1.099], [4.359, 6.977, 7.749], [6.229, 8.412, 2.926], [0.382, 7.154, 7.376]], "O": [[3.276, 5.454, 1.438], [4.136, 10.571, 8.399], [9.859, 7.129, 5.387], [5.96, 1.503, 10.514], [4.797, 3.292, 1.224], [3.689, 0.646, 1.267], [10.359, 1.156, 2.582], [6.274, 4.296, 3.813], [4.492, 1.707, 3.77], [4.865, 8.585, 6.361], [2.241, 3.175, 6.966], [8.98, 10.366, 10.249], [8.5, 8.596, 2.813], [7.632, 8.248, 5.549], [0.208, 3.173, 0.667], [5.227, 2.465, 7.226], [2.631, 8.088, 2.091], [8.605, 2.347, 10.388], [6.457, 9.968, 10.486], [4.173, 4.28, 9.194], [3.869, 9.226, 0.342], [8.367, 2.613, 3.987], [3.475, 6.917, 10.066], [1.413, 0.803, 7.733], [1.57, 5.367, 5.158], [1.458, 4.886, 10.394], [9.195, 4.994, 10.181], [6.431, 3.978, 10.039], [7.534, 0.658, 2.146], [10.709, 2.127, 5.839], [4.338, 9.801, 3.429], [2.26, 2.859, 2.126], [3.466, 0.23, 5.904], [7.816, 3.396, 7.814], [2.266, 5.853, 7.836], [10.79, 10.157, 6.027], [0.106, 9.203, 8.776], [8.847, 0.042, 4.698], [10.661, 3.149, 8.604], [9.206, 6.318, 7.679], [7.168, 9.554, 7.888], [6.596, 6.184, 8.608], [9.381, 5.004, 3.91], [7.555, 4.477, 1.593], [6.145, 10.858, 5.502], [9.053, 0.976, 7.659], [4.945, 6.402, 3.782], [4.454, 5.035, 6.3], [7.079, 5.508, 6.037], [8.218, 7.732, 10.071], [0.127, 8.661, 0.607], [2.168, 8.947, 7.139], [0.257, 8.186, 3.539], [0.629, 5.442, 2.235], [1.643, 10.437, 2.382], [3.654, 1.823, 9.719], [0.686, 0.328, 10.649], [5.392, 6.953, 1.222]], "Zr": [[3.519, 1.645, 7.689], [0.137, 6.131, 3.997], [6.059, 4.373, 7.945], [7.638, 0.644, 0.255], [0.929, 1.33, 1.32], [9.359, 8.927, 4.43], [4.558, 10.915, 10.37], [5.257, 5.209, 2.102]]}}, "run_times": ["melt and quench on the learned potential PET-MAD-S 1.6 (with VASP's single points, to correct its pressure), 6 runs (102 to 103 atoms): 2,884 to 7,005 s each on 4 vCPUs (AMD EPYC, Intel Xeon).", "r²SCAN+rVV10 relaxation in VASP, 6 runs (102 to 103 atoms): 680 to 1,694 s each on 16 vCPUs (AMD EPYC, Intel Xeon).", "r²SCAN response to a field in VASP, 4 runs (102 atoms): 1,024 to 1,764 s each on 16 vCPUs (AMD EPYC, Intel Xeon).", "r²SCAN+rVV10 force constants in VASP, 4 runs (102 atoms): 779 to 1,312 s each on 16 vCPUs (AMD EPYC, Intel Xeon).", "r²SCAN+rVV10 elastic constants in VASP, 6 runs (102 to 103 atoms): 1,297 to 2,092 s each on 16 vCPUs (AMD EPYC, Intel Xeon).", "HSE06 levels in VASP, 4 runs (102 atoms): 119 to 233 s each on 16 vCPUs (Intel Xeon).", "r²SCAN optical spectrum in VASP, 4 runs (102 atoms): 456 to 667 s each on 16 vCPUs (AMD EPYC, Intel Xeon)."]}